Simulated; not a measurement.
{"formula": "Mg5Ge2Bi2", "space_group": "Cmce", "property": "orbital make-up of the electronic states", "method": {"name": "r²SCAN, with Löwdin's projections of the states", "program": "our DFT code", "known_error": "In our tests on 61 crystals, our DFT code and VASP agreed within 0.05 eV on a centre and 1 point on a share nine times in ten, but another choice of orbitals often changes a share by 10 to 60% of itself, and typically moves a centre by 0.1 eV, or by 0.3 for an early metal's d and 0.7 for a metal's p."}, "notes": ["Our DFT code projects the states on free atoms' orbitals, made orthogonal by Löwdin's method, and our own script averages over energy, so counts and shares are approximate.", "A shell's centre is the mean energy of the middle 80% of its filled states, over all its element's atoms, and its marks are the means around their 10% and 90% points. Its count includes its share of the bonds, so a formally empty shell has one too.", "Energies are from the Fermi level, and states are counted down to −17 eV. A shell may have gaps between its marks, so its centre is a mean and needn't be a level. Weight in a distant band can pull a mark far out, and the centre too.", "Densities of states are of both spins, and are converged to about 5%, except beside narrow peaks and in dips. Those at the Fermi level are averaged over about 0.1 eV, so beside a steep edge they take in its tail.", "The rest of the states lies in shells that aren't named, such as most elements' outer s, or in no orbital, as between the atoms. Most metals' empty p shells aren't projected on, so their neighbours' counts and shares take in part of that weight.", "These states are calculated without spin–orbit coupling, which would split Bi 6p."], "structure": {"cell": {"a": 15.776, "b": 6.768, "c": 7.695}, "sites": [["Mg", "4a", 0, 0, 0], ["Mg", "16g", 0.1226, 0.16, 0.3168], ["Ge", "8f", 0, 0.1299, 0.6241], ["Bi", "8d", 0.2205, 0, 0]], "relaxed_in": "r²SCAN", "starting_structure": "a calculated one from the Alexandria database"}, "values": {"filled_shells": {"Ge 4s": {"electrons_per_atom": 1.7, "centre_eV": -8.73, "lower_mark_eV": -10.6, "upper_mark_eV": -4.0}, "Ge 4p": {"electrons_per_atom": 4.0, "centre_eV": -2.91, "lower_mark_eV": -5.9, "upper_mark_eV": -0.8}, "Bi 6s": {"electrons_per_atom": 1.9, "centre_eV": -11.09, "lower_mark_eV": -12.0, "upper_mark_eV": -7.4}, "Bi 6p": {"electrons_per_atom": 4.3, "centre_eV": -2.68, "lower_mark_eV": -4.9, "upper_mark_eV": -0.6}}, "states_at_the_fermi_level_per_eV_per_atom": 0.24, "mean_states_per_eV_per_atom_in_ranges_from_the_fermi_level": {"−1.5 to 0 eV": 0.37, "−0.3 to 0 eV": 0.26, "0 to 0.3 eV": 0.22, "0 to 1.5 eV": 0.29}, "shares_at_the_fermi_level_percent": {"Bi 6p": 52, "Ge 4p": 31, "Bi 6s": 1, "Ge 4s": 1, "the rest": 15}, "states_at_the_fermi_level_per_eV_per_atom_of_its_element": {"Ge 4s": 0.012, "Ge 4p": 0.34, "Bi 6s": 0.015, "Bi 6p": 0.57}}, "ground_state": {"method": "r²SCAN", "program": "our DFT code", "energy_above_hull_meV_per_atom": 104, "magnetic_order": "none"}, "notes_on_the_results": {"notes": ["Within 1.5 eV of the Fermi level the density of states, per eV and atom and averaged over about 0.1 eV, is highest (0.49) at −1.30 eV. Within 1.5 eV of the Fermi level it is lowest (0.21) at +0.20 eV."]}, "run_times": {"this_property": ["Our DFT code, r²SCAN single point with density of states (18 atoms, 180 k-points, 1,089-point k-mesh for the density of states): 82 s on 16 vCPUs (Intel Xeon)."]}}